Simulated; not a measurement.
{"formula": "NbCr4Al", "space_group": "F-43m", "property": "band gap", "method": {"name": "HSE06, without phonons or spin–orbit coupling", "program": "dft", "known_error": "In our tests HSE06 closed several narrow gaps, of up to 0.3 eV, and an optical one of 0.75 eV. A zero can also be false where the real crystal has a lower symmetry."}, "notes": ["The remaining notes are on the crystal's structure and ground state.", "r²SCAN puts the magnetic metals Cr, Fe and Co too low in energy beside many of their compounds, so one that has been made can seem unstable, most of all where that element is among its competing phases."], "structure": {"cell": {"a": 6.805}, "sites": [["Nb", "4a", 0, 0, 0], ["Cr", "16e", 0.624, 0.624, 0.624], ["Al", "4c", 0.25, 0.25, 0.25]], "relaxed_in": "r²SCAN", "starting_structure": "a calculated one from the Alexandria database"}, "values": {"band_gap_eV": 0.0}, "ground_state": {"method": "r²SCAN", "program": "dft", "energy_above_hull_meV_per_atom": 220, "band_gap_eV": 0.0, "magnetic_order": "none"}, "run_times": {"this_property": ["HSE06 single point with band energies (6 atoms, 6×6×6 k-mesh, bands at 2 k-points): 16 s on 16 vCPUs (AMD EPYC)."]}}